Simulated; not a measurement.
{"formula": "HfZr2Ni4Bi2Sb2", "space_group": "I-42m", "property": "electric field gradients and quadrupole couplings", "method": {"name": "r²SCAN", "program": "our DFT code", "known_error": "In our tests on 74 crystals, 83 quadrupole couplings of various elements lay typically 10% from the measured ones, and within 25% four times in five, though small ones can be far off."}, "notes": ["The gradients are for atoms at rest. Vzz is the tensor's principal value of largest size. A coupling is the size of eQVzz/h, for the isotope's tabulated quadrupole moment Q (Stone, IAEA, INDC(NDS)-0833, 2021, and for Bi arXiv:2503.19488). The gradients are calculated with harder PAW data than usual, which can change the gradients at elements other than Bi by about a tenth.", "Spin–orbit coupling is left out, which can move the gradients at and beside Hf, Bi and Sb. In our tests it moved some heavy elements' by next to nothing, and Bi's in Bi₂Se₃ by over half.", "The gradient at Ni is less sure than the known error says. In our repeats of gradients over 0.3 × 10²¹ V/m² that passed our other checks, our DFT code's and VASP's sizes differed by over a quarter at 17 of 48 sites of Ni and 12 of 44 of Ir, against 4% of all others."], "caution": "Some of these results are doubtful; see the notes after them.", "structure": {"cell": {"a": 6.143, "c": 12.02}, "sites": [["Hf", "2a", 0, 0, 0], ["Zr", "4d", 0, 0.5, 0.25], ["Ni", "8i", 0.2359, 0.2359, 0.125], ["Bi", "4e", 0, 0, 0.2683], ["Sb", "4c", 0, 0.5, 0]], "relaxed_in": "r²SCAN", "starting_structure": "a calculated one from the Open Quantum Materials Database"}, "values": {"sites": {"Hf": {"Vzz_1e21_V_per_m2": -1.4, "asymmetry": 0.0, "isotope": "177Hf", "quadrupole_coupling_size_MHz": 114, "highest_NQR_line_MHz": 24.5}, "Zr": {"Vzz_1e21_V_per_m2": -2.49, "asymmetry": 0.0, "isotope": "91Zr", "quadrupole_coupling_size_MHz": 10.6, "highest_NQR_line_MHz": 3.18}, "Ni": {"Vzz_1e21_V_per_m2": -2.75, "asymmetry": 0.65, "isotope": "61Ni", "quadrupole_coupling_size_MHz": 10.8, "highest_NQR_line_MHz": 5.75}, "Bi": {"Vzz_1e21_V_per_m2": -26.3, "asymmetry": 0.64, "Vzz_axis": "at right angles to c", "isotope": "209Bi", "quadrupole_coupling_size_MHz": 268, "highest_NQR_line_MHz": 43.2}, "Sb": {"Vzz_1e21_V_per_m2": -6.67, "asymmetry": 0.94, "isotope": "121Sb", "quadrupole_coupling_size_MHz": 87.6, "highest_NQR_line_MHz": 23.4}}}, "ground_state": {"method": "r²SCAN", "program": "our DFT code", "energy_above_hull_meV_per_atom": 14, "magnetic_order": "none"}, "notes_on_the_results": {"notes": ["By Löwdin's projections, Bi's p orbital along the axis of Vzz holds 1.29 electrons, and the two across it 1.20 each on average. These counts move charge from anions to cations, so they compare only between sites with like neighbours, and to about 0.03 electron. In our tests an imbalance of under 0.2 electron followed the gradient poorly.", "Where the asymmetry is near 1, Vzz's sign and axis say little.", "The remaining notes are on the crystal's structure and ground state.", "Without spin–orbit coupling, a narrow gap in r²SCAN of a compound of Sb, Te, Hg or Tl can be too wide as well as too narrow."]}, "run_times": {"this_property": ["Our DFT code, r²SCAN single point with electric field gradients (11 atoms, 200 k-points, 800 eV cutoff): 80 s on 4 vCPUs (AMD EPYC).", "Our DFT code, r²SCAN single point (11 atoms, 200 k-points): 34 s on 4 vCPUs (AMD EPYC).", "Together these used 7.6 vCPU-minutes."]}}